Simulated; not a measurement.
{"material": "amorphous SiO₂/largely crystalline HfO₂ with an oxide layer of 75% Ta and 25% In", "family": "dipole layers between amorphous silica and largely crystalline hafnia", "design": {"dopant": "In", "codopant": "Ta", "share": 75}, "added_cations_1e14_per_cm2": {"In": 1.81, "Ta": 5.44}, "method": "Learned potentials made this structure. NEP89 quenched the two films, and PET-MAD relaxed them, and then, with every mass set to 25 u, melted the middle of the stack at 5000 K, held it at 3200 K for 4.5 ps, cooled it to 1400 K in 9 ps and then to 100 K, and relaxed it. r²SCAN at 500 eV (PAW, Γ point, dipole correction) then relaxed it for up to 12 steps, towards 0.12 eV/Å. Atoms tagged 0 stayed where the potentials put them, and those tagged 2 moved as one body. The undoped stacks' and crystalline oxides' values were calculated beforehand in the DFT code, with the same PAW files. A threshold shift is the vacuum step of a blank, which is the same stack with a layer of HfO₂, less this stack's.", "check_against_measurements": "This method missed its check: for six elements, differences between mean shifts were 0.32 V off, where 0.25 was allowed and predicting no change gives 0.44. That supports a large change's direction, and not its size. The other quantities are unchecked. No measured shift was compared for In.", "limits": "There is no silicon channel, gate metal or fixed charge, and the layer was put at the interface by hand. The potentials have no explicit long-range electrostatics. PET-MAD's energies favour large dipoles more than r²SCAN's do, so it probably exaggerates differences between layers. The slab's free faces can set its gap. The melt's height is fixed by an assumed volume for each oxide, which the added thickness mostly repeats.", "note": "This is one small glass. Its step scatters from glass to glass by 0.6 to 1.2 V, depending on the layer, so only the mean of many is a prediction. A state's shares are as the DFT code divides it among the atoms, and another division would give other shares.", "zero_of_the_shifts": "The blank only adds HfO₂ to HfO₂, which should shift nothing, yet its vacuum step lies 0.26 ± 0.05 V from that of the stack with no layer, for an unknown cause. So the zero of these shifts is unsure by about that much, and those from the blank were mostly more negative than the measured ones. This layer's mean shift is negative from the blank and positive from the stack with no layer, so the calculation doesn't show which way it moves a threshold.", "threshold_shift_of_all_cells_V": {"mean": -0.148, "standard_error": 0.063, "cells": 125, "mean_from_the_stack_with_no_layer": 0.108}, "r2SCAN": {"vacuum_step_hafnia_less_silica_eV": -1.662, "slab_gap_eV": 3.868, "highest_filled_state_shares": {"Si": 0.0, "O": 0.95, "Hf": 0.01, "Ta": 0.03, "In": 0.01}, "lowest_empty_state_shares": {"Si": 0.02, "O": 0.44, "Hf": 0.08, "Ta": 0.19, "In": 0.28}, "threshold_shift_V": 0.269, "largest_force_left_eV_per_angstrom": 0.071, "dopants": {"In": {"effective_coordination_number": 4.64, "oxygen_bond_angstrom": 2.106, "share_of_its_oxygens_on_Si": 0.1, "share_of_its_oxygens_on_Hf": 0.6}, "Ta": {"effective_coordination_number": 5.04, "oxygen_bond_angstrom": 1.941, "share_of_its_oxygens_on_Si": 0.1, "share_of_its_oxygens_on_Hf": 0.72}}, "Si_O_Si_bridges": 46, "oxygens_on_one_Si": 4, "O_O_bonds": 0}, "structure_from_the_learned_potentials": {"cell_angstrom": [10.5, 10.5, 30.0], "elements": "Si O O O O O O O O O Si Si O Si O O O O O Si O O Si Si Si O O Si O O O O O Si Si Si Si O O O Si O Si O O Si O Si O O O O O O O Si Si O O Si O Si Si O O Si O O O O O Si Hf Hf O Hf Hf O O O Hf O Hf O O O O O O O O O O O Hf Hf O O O O O O O O O O O Hf O O O Hf O Hf Hf O Hf O O Hf O Hf Hf O O Hf O O Hf O O Hf Hf O Hf O O O Hf O Hf O O Hf O O O O O O Ta O O O In O O O In O Ta O O Ta Ta Ta O O O Ta", "tags": "01001000000011111010000110011010001111010101011010101011001001100001111011121212221222222221112211222112122112121211121212221112211121211112122111111111111111111111111111", "positions_angstrom": [[1.001, 0.464, 6.477], [0.898, 9.278, 10.189], [0.733, 9.462, 5.851], [10.414, 1.648, 6.136], [2.638, 8.599, 12.204], [9.079, 9.995, 8.815], [3.467, 5.588, 7.69], [7.79, 6.24, 5.489], [2.524, 7.428, 5.864], [0.857, 7.606, 7.802], [3.625, 1.691, 6.941], [9.263, 5.832, 6.072], [6.193, 8.011, 16.161], [3.819, 7.886, 13.038], [7.645, 1.497, 12.913], [8.086, 4.049, 12.374], [6.082, 5.583, 11.768], [1.061, 4.887, 8.039], [0.959, 0.109, 12.455], [0.24, 6.236, 8.432], [2.949, 3.075, 7.428], [9.174, 3.035, 8.169], [0.988, 7.881, 6.2], [7.599, 5.252, 11.41], [4.944, 5.173, 12.858], [4.939, 6.402, 5.541], [7.831, 2.153, 6.111], [0.763, 1.542, 11.692], [0.153, 6.345, 10.072], [4.55, 7.909, 7.622], [4.613, 1.965, 10.343], [6.599, 3.22, 8.169], [0.977, 0.293, 8.083], [2.572, 4.368, 8.302], [8.479, 2.526, 11.996], [0.088, 10.4, 9.336], [10.178, 6.597, 11.622], [7.244, 9.132, 10.693], [10.41, 6.859, 5.48], [5.267, 8.358, 12.442], [3.802, 6.824, 6.656], [8.047, 2.354, 10.421], [9.294, 2.764, 6.545], [7.823, 4.838, 9.852], [5.089, 1.95, 6.273], [5.684, 8.666, 10.917], [2.979, 4.057, 9.848], [7.906, 3.385, 9.146], [2.205, 2.27, 11.585], [3.947, 0.714, 8.174], [3.736, 8.267, 14.623], [9.305, 6.053, 7.696], [0.105, 1.226, 10.246], [6.349, 5.993, 7.651], [10.446, 4.592, 17.168], [3.537, 3.023, 11.004], [7.565, 9.588, 9.145], [6.233, 4.165, 5.714], [0.098, 8.029, 12.238], [6.339, 5.727, 6.045], [6.504, 0.295, 8.919], [4.96, 0.624, 9.445], [1.178, 9.143, 11.79], [2.498, 0.951, 6.03], [7.126, 8.416, 8.126], [6.422, 2.822, 6.582], [9.533, 4.225, 5.82], [8.56, 6.521, 11.693], [5.544, 7.362, 9.937], [4.254, 3.81, 12.241], [4.669, 9.835, 10.391], [5.906, 7.376, 8.356], [1.844, 2.987, 20.356], [8.975, 2.518, 20.443], [10.494, 2.103, 17.337], [8.808, 6.98, 24.092], [5.374, 7.956, 20.42], [1.805, 8.235, 22.507], [3.554, 9.412, 20.857], [1.808, 0.26, 22.702], [3.557, 9.647, 22.991], [5.307, 8.235, 22.509], [10.326, 6.498, 17.536], [0.061, 5.831, 24.515], [3.557, 3.024, 24.462], [8.808, 5.508, 22.706], [0.058, 8.27, 24.464], [5.306, 2.984, 22.506], [7.054, 3.023, 24.462], [7.057, 8.273, 24.467], [3.559, 0.584, 24.516], [10.083, 9.612, 17.191], [3.555, 4.247, 20.795], [0.685, 6.558, 15.568], [3.558, 4.395, 22.991], [0.058, 9.645, 22.994], [1.219, 3.71, 15.124], [5.349, 4.161, 18.887], [0.058, 3.022, 24.46], [7.057, 0.583, 24.52], [1.808, 2.985, 22.506], [8.001, 8.818, 18.643], [0.077, 3.987, 20.847], [3.558, 5.833, 24.518], [3.634, 6.997, 17.325], [8.807, 8.235, 22.509], [5.31, 0.259, 22.702], [0.299, 0.501, 18.578], [3.868, 10.124, 17.001], [5.306, 5.509, 22.702], [8.892, 0.81, 19.207], [7.057, 9.646, 22.996], [5.666, 6.547, 18.876], [1.809, 6.98, 24.089], [5.299, 2.782, 20.372], [8.371, 3.527, 18.823], [6.958, 0.148, 19.122], [8.807, 0.259, 22.706], [6.983, 1.638, 20.585], [5.308, 1.73, 24.089], [7.064, 9.374, 20.884], [8.807, 1.731, 24.091], [5.307, 6.98, 24.092], [7.056, 5.834, 24.516], [1.849, 9.666, 18.947], [3.617, 0.18, 19.162], [0.366, 1.531, 20.4], [0.058, 0.583, 24.516], [1.809, 1.732, 24.089], [8.927, 6.335, 19.126], [1.136, 6.973, 18.918], [1.828, 8.206, 20.328], [7.056, 4.396, 22.991], [10.463, 8.961, 20.76], [0.059, 4.396, 22.99], [7.358, 5.066, 17.277], [7.024, 4.193, 20.852], [2.21, 4.249, 18.528], [8.639, 8.026, 20.375], [1.81, 5.51, 22.699], [8.621, 3.366, 16.722], [3.554, 8.274, 24.461], [8.807, 2.984, 22.507], [3.819, 5.54, 18.935], [0.263, 5.519, 12.728], [9.05, 2.033, 15.288], [5.642, 0.664, 14.818], [5.628, 5.206, 14.323], [3.551, 6.928, 20.34], [8.825, 4.824, 15.046], [4.375, 8.411, 16.386], [5.259, 9.344, 18.987], [10.085, 2.438, 12.351], [3.737, 6.283, 12.844], [7.012, 6.085, 15.543], [5.268, 1.427, 18.646], [7.089, 6.77, 20.76], [8.717, 7.27, 16.399], [4.986, 1.638, 16.482], [2.108, 1.69, 18.471], [0.131, 5.118, 14.592], [6.824, 2.606, 16.093], [8.264, 9.804, 14.862], [8.369, 9.146, 16.65], [7.182, 5.299, 19.237], [7.491, 1.069, 14.773], [7.208, 0.163, 17.061], [3.274, 2.745, 16.371], [3.56, 1.665, 20.582], [1.609, 3.163, 17.033]]}, "structure_after_r2SCAN": {"cell_angstrom": [10.5, 10.5, 30.0], "elements": "Si O O O O O O O O O Si Si O Si O O O O O Si O O Si Si Si O O Si O O O O O Si Si Si Si O O O Si O Si O O Si O Si O O O O O O O Si Si O O Si O Si Si O O Si O O O O O Si Hf Hf O Hf Hf O O O Hf O Hf O O O O O O O O O O O Hf Hf O O O O O O O O O O O Hf O O O Hf O Hf Hf O Hf O O Hf O Hf Hf O O Hf O O Hf O O Hf Hf O Hf O O O Hf O Hf O O Hf O O O O O O Ta O O O In O O O In O Ta O O Ta Ta Ta O O O Ta", "tags": "01001000000011111010000110011010001111010101011010101011001001100001111011121212221222222221112211222112122112121211121212221112211121211112122111111111111111111111111111", "positions_angstrom": [[1.001, 0.464, 6.477], [0.87, 9.248, 10.2], [0.733, 9.462, 5.851], [10.414, 1.648, 6.136], [2.602, 8.594, 12.218], [9.079, 9.995, 8.815], [3.467, 5.588, 7.69], [7.79, 6.24, 5.489], [2.524, 7.428, 5.864], [0.857, 7.606, 7.802], [3.625, 1.691, 6.941], [9.263, 5.832, 6.072], [6.206, 7.634, 15.956], [3.784, 7.8, 12.971], [7.56, 1.264, 12.664], [7.927, 3.912, 12.335], [6.017, 5.51, 11.709], [1.061, 4.887, 8.039], [0.857, 0.047, 12.472], [0.24, 6.236, 8.432], [2.949, 3.075, 7.428], [9.174, 3.035, 8.169], [0.988, 7.881, 6.2], [7.543, 5.182, 11.407], [4.828, 5.081, 12.734], [4.939, 6.402, 5.541], [7.831, 2.153, 6.111], [0.69, 1.481, 11.708], [0.09, 6.363, 10.045], [4.55, 7.909, 7.622], [4.574, 1.915, 10.338], [6.599, 3.22, 8.169], [0.977, 0.293, 8.083], [2.572, 4.368, 8.302], [8.4, 2.419, 11.93], [0.086, 10.375, 9.33], [10.138, 6.519, 11.598], [7.238, 9.113, 10.688], [10.41, 6.859, 5.48], [5.235, 8.296, 12.407], [3.802, 6.824, 6.656], [8.035, 2.303, 10.351], [9.294, 2.764, 6.545], [7.838, 4.829, 9.853], [5.089, 1.95, 6.273], [5.678, 8.634, 10.901], [2.931, 4.014, 9.842], [7.906, 3.385, 9.146], [2.132, 2.192, 11.56], [3.947, 0.714, 8.174], [3.745, 7.996, 14.575], [9.305, 6.053, 7.696], [0.051, 1.185, 10.257], [6.349, 5.993, 7.651], [10.375, 4.087, 16.851], [3.458, 2.936, 10.962], [7.565, 9.588, 9.145], [6.233, 4.165, 5.714], [0.084, 7.928, 12.248], [6.339, 5.727, 6.045], [6.504, 0.295, 8.919], [4.955, 0.592, 9.437], [1.126, 9.086, 11.804], [2.498, 0.951, 6.03], [7.126, 8.416, 8.126], [6.422, 2.822, 6.582], [9.533, 4.225, 5.82], [8.521, 6.422, 11.769], [5.552, 7.327, 9.93], [4.158, 3.708, 12.195], [4.664, 9.79, 10.358], [5.906, 7.376, 8.356], [1.711, 2.457, 19.983], [8.851, 1.976, 20.072], [10.378, 1.613, 16.994], [8.677, 6.412, 23.707], [5.236, 7.415, 20.024], [1.674, 7.667, 22.123], [3.486, 8.872, 20.45], [1.677, -0.308, 22.317], [3.426, 9.079, 22.606], [5.176, 7.667, 22.125], [10.225, 5.998, 17.184], [-0.071, 5.263, 24.13], [3.426, 2.456, 24.078], [8.676, 4.94, 22.321], [-0.074, 7.702, 24.079], [5.175, 2.416, 22.121], [6.922, 2.455, 24.077], [6.926, 7.705, 24.082], [3.428, 0.016, 24.131], [9.968, 9.137, 16.794], [3.44, 3.705, 20.424], [0.661, 6.042, 15.302], [3.427, 3.827, 22.606], [-0.074, 9.077, 22.609], [1.124, 3.187, 14.786], [5.232, 3.627, 18.52], [-0.073, 2.454, 24.076], [6.925, 0.015, 24.136], [1.677, 2.417, 22.121], [7.91, 8.318, 18.263], [-0.053, 3.451, 20.473], [3.427, 5.265, 24.134], [3.528, 6.578, 17.088], [8.676, 7.667, 22.125], [5.178, -0.309, 22.317], [0.172, -0.01, 18.176], [3.72, 9.81, 16.678], [5.175, 4.941, 22.318], [8.762, 0.295, 18.815], [6.926, 9.078, 22.611], [5.546, 6.007, 18.524], [1.678, 6.412, 23.705], [5.182, 2.247, 20.0], [8.259, 3.019, 18.479], [6.853, -0.373, 18.753], [8.675, -0.309, 22.322], [6.873, 1.088, 20.232], [5.177, 1.162, 23.705], [6.884, 8.828, 20.472], [8.676, 1.163, 23.706], [5.176, 6.412, 23.707], [6.925, 5.266, 24.131], [1.719, 9.161, 18.593], [3.47, -0.304, 18.784], [0.24, 0.994, 20.016], [-0.073, 0.015, 24.132], [1.678, 1.164, 23.704], [8.82, 5.82, 18.781], [1.017, 6.469, 18.566], [1.715, 7.689, 19.95], [6.925, 3.828, 22.606], [10.334, 8.423, 20.391], [-0.073, 3.828, 22.606], [7.273, 4.595, 16.951], [6.899, 3.639, 20.487], [2.053, 3.758, 18.218], [8.517, 7.493, 19.984], [1.679, 4.942, 22.314], [8.522, 2.889, 16.39], [3.422, 7.706, 24.076], [8.676, 2.416, 22.122], [3.693, 5.005, 18.576], [0.259, 5.306, 12.504], [8.937, 1.556, 14.977], [5.502, 0.298, 14.447], [5.441, 5.008, 14.215], [3.42, 6.386, 19.984], [8.787, 4.374, 14.784], [4.397, 8.04, 16.345], [5.094, 8.722, 18.445], [10.004, 2.403, 12.355], [3.662, 6.219, 12.646], [6.988, 5.706, 15.27], [5.173, 0.894, 18.326], [6.968, 6.234, 20.393], [8.675, 6.813, 16.018], [4.844, 1.22, 16.147], [1.991, 1.182, 18.099], [0.08, 4.641, 14.285], [6.713, 2.152, 15.79], [8.126, 9.352, 14.474], [8.24, 8.681, 16.248], [7.067, 4.776, 18.893], [7.355, 0.634, 14.459], [7.092, -0.303, 16.691], [3.221, 2.431, 16.112], [3.427, 1.142, 20.22], [1.491, 2.683, 16.698]]}, "run_times": ["melt and quench of 2 cells with the learned potential PET-MAD, 64 runs (170 atoms): 2,376 to 5,275 s each on 4 vCPUs (AMD EPYC, Intel Xeon).", "r²SCAN relaxation, 128 runs (170 atoms): 103 to 959 s each on 16 vCPUs (AMD EPYC, Intel Xeon).", "HSE06 single point, 4 runs (170 atoms): 453 to 756 s each on 16 vCPUs (AMD EPYC, Intel Xeon)."]}